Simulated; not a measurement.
{"formula": "SrZnOS", "space_group": "Pnma", "property": "effective masses", "method": {"name": "r²SCAN without spin–orbit coupling or phonons, as the bare bands' conductivity masses, averaged over each edge's carriers at 300 K", "program": "The DFT code and BoltzTraP2 26.3.1", "known_error": "In our tests against HSE06 with spin–orbit coupling, r²SCAN's mean masses were 8% off for the electrons of 12 semiconductors and 13% off for the holes of nine, which were mostly too light."}, "notes": ["A carrier's mass is the harmonic mean over directions.", "The distance to the next band is the least at one k-point, among the states within 0.1 eV of the edge.", "The remaining notes are on the crystal's structure and ground state.", "The gap in r²SCAN is typically 20 to 30% too narrow, by our tests."], "values": {"electron_mass_mₑ": 0.3, "electron_masses_by_direction_mₑ": {"along b": 0.24, "along c": 0.3, "along a": 0.4}, "electron_density_of_states_mass_mₑ": 0.3, "effective_density_of_conduction_states_at_300_K_per_cm3": 4.1e+18, "conduction_bottom_at": "Γ", "distance_to_the_next_conduction_band_eV": 0.83, "hole_mass_mₑ": 1.3, "hole_masses_by_direction_mₑ": {"along b": 0.89, "along c": 1.2, "along a": 3.2}, "hole_density_of_states_mass_mₑ": 1.9, "effective_density_of_valence_states_at_300_K_per_cm3": 6.5e+19, "valence_top_at": "Γ", "distance_to_the_next_valence_band_eV": 0.0}, "structure": {"cell": {"a": 5.969, "b": 3.916, "c": 13.347}, "sites": [["Sr", "4c", 0.2527, 0.25, 0.0989], ["Zn", "4c", 0.3234, 0.25, 0.8174], ["O", "4c", 0.1527, 0.25, 0.6954], ["S", "4c", 0.2549, 0.25, 0.4164]], "relaxed_in": "r²SCAN", "starting_structure": "a calculated one from the Open Quantum Materials Database"}, "ground_state": {"method": "r²SCAN", "program": "dft", "energy_above_hull_meV_per_atom": 9, "magnetic_order": "none"}, "notes_on_the_results": {"notes": ["The remaining notes are on the crystal's structure and ground state.", "The crystal lies 9 meV per atom above another structure of this formula, one from OQMD in space group P6_3mc."]}, "run_times": {"this_property": ["r²SCAN single point with band energies, 6 runs (16 atoms, 30 k-points): from 7 s (bands at 42 k-points) to 18 s (bands at 320 k-points) on 16 vCPUs (AMD EPYC), summing to 76 s.", "BoltzTraP2, band interpolation and Boltzmann transport (16 atoms, 7 bands, 635 irreducible k-points): 15 s on 4 vCPUs (AMD EPYC).", "Together these used 21 vCPU-minutes."]}}